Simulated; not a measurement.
{"step": "CH3C(C)C(C)CH3* → CH3C(C)C(C)CH2* + H*", "face": "Ru(10-11)", "about": "Part of a network of reactions for the thermal atomic layer deposition of Ru on itself. The slab was cut from the crystal at rev-vdW-DF2's lattice (a = 2.711, c = 4.276 Å), and is 6.5 Å thick, with its lowest 50% of atoms held. In rev-vdW-DF2 its surface energy is 10% above that of the lowest face that was tried, (0001). In rev-vdW-DF2's tests of this slab with Cl, CO and an adatom, a finer k-mesh than the energies' moved an energy of adsorption by up to 0.02 eV (1.0%), a wider cell (where the site was the same) by 0.008 eV (0.4%), and more held layers by 0.09 eV (4.8%), where the percentages are of those energies' mean size.", "method": "Plane-wave PAW DFT in our DFT code. rev-vdW-DF2 made the structures and vibrations, from starts that learned potentials proposed, and r²SCAN+rVV10, optB88-vdW and RPBE are single points on those structures. optB88-vdW is close kin to rev-vdW-DF2, so their agreement shows little, and RPBE has no dispersion, so it binds large fragments too weakly. A star marks what is adsorbed. Each fragment is alone in its cell on a clean face, where a film that grows is crowded and rough. Energies are electronic, with no zero-point energy unless they say so. The slab is Ru56, with its lowest 28 atoms held, in a cell of 0.93 nm² by 25 Å, with a dipole correction. Its k-mesh is 2×2 shifted for structures and 3×3 for energies, which are extrapolated from a Gaussian smearing of 0.2 eV. Each energy had a search for lower electronic states. rev-vdW-DF2's also tested for a magnet, and the other methods have spin only where it found one. Wavenumbers are with the slab held still, so by the reduced mass the stretch of a bond to one of its atoms is too low, by up to about half where that atom is much the lighter. Reactants and products are each at their lowest found, and apart, from runs that aren't among those timed here. Atoms count as bonded within 1.22 times the sum of their covalent radii plus 0.1 Å, and hollows of different stacking aren't told apart.", "search": "The learned potential PET-MAD began 18 scans and 40 guesses with the bonds half made, and refined the lowest, which it also tried at 24 other places. Another learned potential climbed from 32 copies of the lowest tops. DFT tried 2 of the lowest paths, and a lower one may exist. Moves between sites and conformers are taken to be faster than the step. One calculator jumped between all these structures, which is the likely cause of any warning on its trajectory's energy.", "known_errors": ["Against 15 barriers of small molecules on Ru, Rh, Ir and NiAl, derived from measurements (three are those of functionals that match molecular beams, one of them RPBE), the mean absolute error was 0.41 eV (46% of the mean size) in rev-vdW-DF2, 0.50 (55%) in r²SCAN+rVV10, 0.35 (39%) in optB88-vdW and 0.16 (18%) in RPBE. On average rev-vdW-DF2 put the 7 from the gas 0.56 eV (77%) too low, the 5 splittings on the surface 0.29 eV (31%) too low and the 3 recombinations 0.28 eV (22%) too high. In rev-vdW-DF2, 29 differences between them of over 0.2 eV (0.87 on average) were 58% off, and 86% had the right sign. So rev-vdW-DF2 missed our pass mark (0.2 eV and 25%, with differences under 50% off and 85% right in sign). RPBE met it. Trends between faces are barely tested. No measured case had a halogen, a precursor or a large ligand, or was on Mo or a silicide.", "A random 162 steps were searched again on PET-MAD alone, about three times as hard and from another seed. In rev-vdW-DF2 its top was over 0.1 eV lower (about 14% of a typical barrier) in 24, and that much higher in 11. Only 10 of the lower ones were converged saddles that lead to the products, and those were at most 0.5 eV lower.", "As a test of the program alone, VASP made r²SCAN+rVV10 single points on the same structures for 1099 steps of smaller fragments without spin. Its barriers differed from our DFT code's by a mean 0.004 eV (0.6% of their mean size), and by at most 0.03."], "outcome": "The top is a saddle that was converged on DFT's forces, with a negative curvature along its mode. DFT relaxations from its two sides gave the structures before and after it. Those could stop at 0.05 eV/Å, so either may be a shelf and no true minimum.", "top_above_the_reactants_eV": {"rev-vdW-DF2": 0.85, "r²SCAN+rVV10": 0.86, "optB88-vdW": 0.93, "RPBE": 0.97, "range": "0.12 eV, 13% of their mean size (0.08 eV without RPBE)"}, "reaction_energy_eV": {"rev-vdW-DF2": 0.09, "r²SCAN+rVV10": 0.02, "optB88-vdW": 0.19, "RPBE": 0.35, "range": "0.33 eV, 203% of their mean size (0.17 eV without RPBE)", "signs": "too near zero to tell"}, "rates": {"about": "By transition-state theory, at kT/h over the highest in free energy of the top and the two sides, with no tunnelling, diffusion or count of equivalent paths. Where two fragments meet, a constant is per site, and is to be multiplied by both coverages. The adsorbate's atoms vibrate harmonically on a rigid slab, with imaginary modes and those under 50 cm⁻¹ raised to that, which understates the entropy of what is loosely bound.", "°C": [200, 300, 400], "forward": {"rev-vdW-DF2_zero_point_change_to_the_top_eV": -0.14, "rev-vdW-DF2_prefactor_over_the_top_at_300_°C_per_s": "2.0e+12", "log10_rate_constant_per_s": {"rev-vdW-DF2": [4.7, 6.1, 7.0], "r²SCAN+rVV10": [4.7, 6.0, 7.0], "optB88-vdW": [3.9, 5.4, 6.4], "RPBE": [3.4, 5.0, 6.1], "range": [1.3, 1.1, 0.9], "range_without_RPBE": [0.8, 0.7, 0.6]}}, "backward": {"rev-vdW-DF2_zero_point_change_to_the_top_eV": 0.01, "rev-vdW-DF2_prefactor_over_the_top_at_300_°C_per_s": "9.9e+12", "log10_rate_constant_per_s": {"rev-vdW-DF2": [4.7, 6.1, 7.2], "r²SCAN+rVV10": [3.9, 5.5, 6.7], "optB88-vdW": [5.0, 6.4, 7.4], "RPBE": [6.1, 7.4, 8.2], "range": [2.2, 1.9, 1.5], "range_without_RPBE": [1.1, 0.9, 0.7]}}}, "in_rev-vdW-DF2": {"apart": {"CH3C(C)C(C)CH3*": "C to 4 Ru (×2); C to 1 Ru (×2)", "CH3C(C)C(C)CH2*": "C to 4 Ru (×2); C to 1 Ru (×3)", "H*": "H to 3 Ru"}, "along_the_path": {"before": {"eV_against_the_top_on_the_structures_mesh": -0.61, "parting_C3–H4_Å": 1.1, "bonded": "C to 3 Ru; C to 1 Ru (×2); C to 4 Ru"}, "top": {"eV_against_the_top_on_the_structures_mesh": 0.0, "parting_C3–H4_Å": 1.52, "bonded": "C to 3 Ru; C to 1 Ru (×3); H to 1 Ru; C to 4 Ru"}, "after": {"eV_against_the_top_on_the_structures_mesh": -0.54, "parting_C3–H4_Å": 2.66, "bonded": "C to 3 Ru; C to 1 Ru (×3); H to 3 Ru; C to 4 Ru"}}, "at_the_top": {"bonds_to_the_slab_Å": {"C1–Ru(s)": [1.97, 2.0, 2.15], "C2–Ru(s)": [2.17], "C3–Ru(s)": [2.29], "H4–Ru(s)": [1.72], "C7–Ru(s)": [2.28], "C8–Ru(s)": [2.11, 2.16, 2.19, 2.2]}, "own_bonds_Å": {"C1–C2": 1.45, "C2–C3": 1.46, "C2–C7": 1.49, "C7–C8": 1.46, "C7–C9": 1.51}, "bader_charge_e": -1.1, "bader_charges_e": {"C1": -0.49, "C2": -0.06, "C3": -0.09, "C7": -0.05, "C8": -0.56, "C9": 0.03}, "work_function_eV": {"clean": 5.2, "with_it": 4.39}, "d_band_centre_of_the_bonded_atoms_when_clean_eV": -1.38, "largest_move_of_a_slab_atom_Å": 0.24, "wavenumbers_cm-1": "909i 122 145 175 210 268 296 325 360 395 425 488 524 580 605 637 751 897 931 993 1011 1084 1101 1205 1259 1271 1350 1407 1418 1425 1708 2912 2979 3004 3005 3087", "structure_Å": "C1 0.00 0.00 1.22; C2 -0.10 1.23 1.99; C3 1.17 1.74 2.50; H4 2.27 1.90 1.46; H5 1.17 2.75 2.92; H6 1.79 1.03 3.04; C7 -1.37 1.99 1.88; C8 -2.31 1.46 0.89; C9 -1.77 2.93 2.98; H10 -1.01 3.71 3.16; H11 -2.71 3.45 2.73; H12 -1.92 2.38 3.92; Ru(s) -1.19 0.08 -0.34; Ru(s) 1.14 1.52 0.22; Ru(s) 1.04 -1.29 0.10; Ru(s) -1.16 2.84 -0.22; Ru(s) -3.82 2.82 0.03; Ru(s) -3.80 0.10 0.05"}}, "run_times": ["a search for a fragment's poses with the learned potential PET-MAD (68 atoms): 679 s on 16 vCPUs (Intel Xeon).", "a search for a step's saddles with the learned potential PET-MAD (68 atoms): 1,030 s on 16 vCPUs (Intel Xeon).", "rev-vdW-DF2 search for a saddle and its ends in our DFT code, with the learned potential PET-MAD choosing the steps (68 atoms): 543 s on 16 vCPUs (AMD EPYC).", "rev-vdW-DF2 relaxation of a slab in our DFT code (56 atoms): 27 s on 16 vCPUs (AMD EPYC).", "rev-vdW-DF2 single point on a slab in our DFT code, with a search for lower electronic states, 3 runs (56 to 68 atoms): 19 to 623 s each on 16 vCPUs (AMD EPYC, Intel Xeon).", "r²SCAN+rVV10 single point on a slab in our DFT code, with a search for lower electronic states, 2 runs (56 to 68 atoms): 107 to 177 s each on 16 vCPUs (AMD EPYC).", "optB88-vdW single point on a slab in our DFT code, with a search for lower electronic states, 2 runs (56 to 68 atoms): 68 s each on 16 vCPUs (Intel Xeon).", "RPBE single point on a slab in our DFT code, with a search for lower electronic states, 2 runs (56 to 68 atoms): 29 to 42 s each on 16 vCPUs (AMD EPYC).", "searches for saddles and their ends with a learned potential, and not DFT (68 atoms): 23 s on one shared H100.", "rev-vdW-DF2 force constants of an adsorbate by finite differences in our DFT code, 2 runs (68 atoms): 400 to 755 s each on 16 vCPUs (AMD EPYC, Intel Xeon)."]}